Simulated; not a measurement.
{"formula": "Y3Cu4B4C3", "space_group": "I4/mmm", "property": "Bader charges", "method": {"name": "r²SCAN, with Bader's analysis of the density", "program": "our DFT code", "known_error": "In our tests on over 100 crystals, our DFT code's and VASP's mean charges of an element differed by 0.01 e in the median, and by about 0.3 e at most, in perchlorates, where our DFT code's match a calculation with all the electrons."}, "notes": ["Sites are numbered by element in the order of the structure's list, and are given only where an element's atoms differ by 0.05 e or more.", "A Bader charge is not an oxidation state: in a salt it's usually smaller, and in an alloy it also counts how the atoms share the space.", "Our own script averages the atoms' charges, and gives any maximum of the density on a bond between two like atoms of a non-metal or metalloid to those atoms.", "Electrons between the atoms, as in an electride, count as an atom's unless the density has a maximum there."], "structure": {"cell": {"a": 3.557, "c": 26.771}, "sites": [["Y", "2a", 0, 0, 0], ["Y", "4e", 0, 0, 0.2978], ["Cu", "8g", 0, 0.5, 0.1015], ["B", "4e", 0, 0, 0.1529], ["B", "4e", 0, 0, 0.4455], ["C", "2b", 0, 0, 0.5], ["C", "4e", 0, 0, 0.207]], "relaxed_in": "r²SCAN", "starting_structure": "a calculated one from the Open Quantum Materials Database"}, "values": {"mean_charges_e": {"Y": 1.88, "Cu": 0.0, "B": 0.44, "C": -2.45}, "charges_of_unlike_sites_e": {"B1": 0.46, "B2": 0.41, "C1": -2.66, "C2": -2.35}, "mean_basin_volumes_Å3": {"Y": 13.4, "Cu": 12.6, "B": 7.6, "C": 16.0}}, "ground_state": {"method": "r²SCAN", "program": "our DFT code", "energy_above_hull_meV_per_atom": 47, "magnetic_order": "none"}, "run_times": {"this_property": ["Our DFT code, r²SCAN single point with Bader charges (14 atoms, 512 k-points): 34 s on 4 vCPUs (Intel Xeon)."]}}